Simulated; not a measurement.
{"material": "P4₂/mnm CoGa₃(100) on Pm-3m SrMg(110)", "family": "joints between two conductors", "design": {"substrate": "SrMg", "film": "CoGa3", "fit": 1}, "method": "One abrupt interface between two stoichiometric slabs in vacuum, at 0 K, with the film strained to the substrate. Indices are on the axes of each space group's standard setting. Each crystal was relaxed beforehand in r²SCAN+rVV10 in VASP. The learned potential PET-MAD ranked its faces and endings, and with D3 chose the arrangement, and but for magnetic metals and some other magnets set the film's thinning and inner displacements and each slab's far face, which DFT holds as they are. r²SCAN+rVV10 in our DFT code (PAW, 480 eV, dipole correction) relaxed up to 6 Å on each side of the interface, and the same atoms of each slab alone, for up to three pairs of endings. The values are those of the pair with the highest work of separation less the cost of its two cuts, which is the potential's less what the bare slabs gain in DFT.", "check_against_measurements": {"summary": "The works were compared with published values for 30 pairs. The 6 pairs of solid elements, whose values rest on estimated surface energies, were 0.27 J/m² off (root mean square), but the 24 of a metal on a carbide, nitride or boride, mostly measured as liquid drops and then raised by 28% (the median by which the solid metals' calculated surface energies exceed their liquids' measured surface tensions), were 1.3 J/m² too high on average, and their differences hardly beat predicting none (1.15 against 1.26 J/m²). The work functions of 41 faces, nearly all of elements, were 0.31 eV off, and 0.11 eV too low on average. Works between other compounds, and the distance, are unchecked. About a fifth of the library was added after this comparison: most of its magnets, ordered alloys and semimetals, every crystal of over 24 atoms, and those with Pr, Nd or a noble gas.", "properties": {"work of separation": {"bar": "missed, with an error in a change of 1.18 J/m², against a bar of 0.45 and 1.44 for predicting no change", "least_change_taken_as_resolved": "1.45 J/m²"}, "contact potential": {"bar": "missed, with an error in a change of 0.41 eV, against a bar of 0.30 and 0.82 for predicting no change", "least_change_taken_as_resolved": "0.45 eV"}}}, "warnings": ["Nothing tests how far the two crystals would react in time, or whether this interface could be grown. Other faces, endings or oxygen contents can give very different values."], "caution": "Some of these results are doubtful; see the notes after them.", "substrate": {"formula": "SrMg", "space_group": "Pm-3m", "lattice_lengths_A": [4.179, 4.179, 4.179], "face": "(110)", "cells_in_the_ending": 1, "outer_planes_before_relaxing": "SrMg, SrMg at 3.0 Å", "on_the_relaxed_bare_face": "each element's outermost atom lies at a depth of 0.0 Å for Sr and 0.3 Å for Mg", "bare_work_function_eV": 2.93}, "film": {"formula": "CoGa3", "space_group": "P4_2/mnm", "lattice_lengths_A": [6.161, 6.161, 6.355], "face": "(100)", "cells_in_the_ending": 1, "outer_planes_before_relaxing": "Ga₂, CoGa₂ at 0.9 Å, CoGa₂ at 2.1 Å", "on_the_relaxed_bare_face": "each element's outermost atom lies at a depth of 0.0 Å for Ga and 1.5 Å for Co", "note": "The lattice lengths are the unstrained crystal's, and the bare levels the strained film's.", "bare_work_function_eV": 4.31}, "fit": "2 cells of CoGa₃(100) on 3 of SrMg(110), with [010] along [1-10], in 74.1 Å² and 88 atoms; the film is strained by −1.4% and −4.1% in the plane and +2.3% along its normal", "values": {"work_of_separation_J_per_m2": 1.87, "shortest_distance_across_A": 2.59, "contact_potential_eV": 1.38}, "standard_errors": {}, "definitions": {"work_of_separation_J_per_m2": "The energy to part the interface into two relaxed slabs, with the film still strained.", "shortest_distance_across_A": "The shortest distance between an atom of the substrate and one of the film.", "contact_potential_eV": "The film's work function less the substrate's, on the bare faces that join."}, "search": ["the learned potential PET-MAD, with D3's dispersion, relaxed 30 placings of 3 pairs of endings, and has a work of separation of 1.90 J/m² for this one", "SrMg ends, before relaxing and in one cell of its face, in SrMg, SrMg at 3.0 Å", "CoGa₃ ends, before relaxing and in one cell of its face, in Ga₂, CoGa₂ at 0.9 Å, CoGa₂ at 2.1 Å"], "other_endings": ["in the same DFT with CoGa₃ ending in CoGa₂, CoGa₂ at 1.2 Å, Ga₂ at 2.1 Å, which ranks 0.09 J/m² behind: contact potential +1.35 eV and work of separation 1.83 J/m², with a bare work function of 4.28 eV for CoGa₃ and Co–Mg nearest across (its joined cell's furthest atom, of Mg, moved 0.79 Å; less sure, for a slab that may have changed form)", "in the same DFT with CoGa₃ ending in Ga, CoGa₂ at 0.9 Å, CoGa₂ at 2.1 Å (the cut goes through a plane of Ga₂, and leaves it partly filled, with Ga), which ranks 0.15 J/m² behind: contact potential +1.46 eV and work of separation 1.70 J/m², with a bare work function of 4.40 eV for CoGa₃ and Co–Mg nearest across (its joined cell's furthest atom, of Mg, moved 1.40 Å; less sure, for a rearranged joined cell, a rearranged bare slab and a slab that may have changed form)"], "bonding": "shortest distance across 2.59 Å (Ga–Mg, the film's atom first); contacts within 1.17 times their covalent radii and 0.7 Å of both atoms' shortest: Ga–Mg 6.7 per nm² at 2.59–2.84 Å, Ga–Sr 16.2 per nm² at 3.14–3.61 Å, Co–Sr 2.7 per nm² at 3.25 Å", "structure": {"cell_A": [[0.0, 5.91, 0.0], [-12.537, 0.0, 0.0], [0.0, 0.0, 35.84]], "symbols": "Sr Mg Sr Mg Sr Mg Sr Mg Sr Mg Sr Mg Sr Mg Sr Mg Sr Mg Sr Mg Sr Mg Sr Mg Ga Ga Co Co Ga Ga Ga Ga Ga Ga Co Co Ga Ga Ga Ga Ga Ga Co Co Ga Ga Ga Ga Ga Ga Co Co Ga Ga Ga Ga Ga Ga Co Co Ga Ga Ga Ga Ga Ga Co Co Ga Ga Ga Ga Ga Ga Co Co Ga Ga Ga Ga Ga Ga Co Co Ga Ga Ga Ga", "substrate_atoms": 24, "positions_from_the_learned_potential_A": [[-8.36, 2.95, 6.63], [-6.27, 5.9, 6.84], [-8.36, 5.91, 9.64], [-6.27, 2.96, 9.53], [-8.35, 2.92, 12.32], [-6.51, 5.87, 12.91], [-8.35, 0.56, 16.23], [-6.59, 3.39, 15.23], [-4.18, 2.95, 6.63], [-2.09, 5.9, 6.84], [-4.18, 5.91, 9.64], [-2.09, 2.96, 9.53], [-4.29, 2.95, 12.51], [-2.09, 0.0, 12.81], [-4.23, 5.84, 15.73], [-2.11, 2.84, 15.06], [-12.54, 2.95, 6.63], [-10.45, 5.9, 6.84], [-12.54, 5.91, 9.64], [-10.45, 2.96, 9.53], [-12.42, 2.95, 12.52], [-10.21, 5.87, 12.91], [-12.47, 5.86, 15.75], [-10.09, 3.41, 15.23], [-3.63, 1.16, 29.21], [-0.49, 1.16, 29.2], [-5.19, 5.44, 29.11], [-2.06, 2.26, 27.93], [-0.57, 3.96, 28.48], [-3.55, 3.97, 28.47], [-2.06, 0.13, 27.07], [-5.19, 0.09, 26.96], [-3.64, 2.33, 26.11], [-0.49, 2.33, 26.11], [-2.07, 4.06, 26.01], [-5.2, 1.13, 24.85], [-0.45, 5.22, 24.86], [-3.67, 5.24, 24.83], [-5.2, 3.18, 23.88], [-2.07, 3.17, 23.89], [-3.71, 1.13, 22.92], [-0.45, 1.11, 22.94], [-5.24, 5.23, 22.9], [-2.07, 2.27, 21.76], [-0.48, 4.03, 21.71], [-3.66, 4.04, 21.71], [-2.08, 0.23, 20.84], [-5.3, 0.33, 20.79], [-3.53, 2.28, 19.6], [-0.62, 2.27, 19.61], [-2.07, 4.07, 19.95], [-5.18, 1.03, 18.62], [-0.42, 5.19, 18.75], [-3.72, 5.19, 18.74], [-4.66, 2.83, 17.16], [-2.06, 3.7, 17.51], [-9.9, 1.16, 29.21], [-6.76, 1.16, 29.2], [-11.46, 5.44, 29.11], [-8.33, 2.26, 27.93], [-6.84, 3.96, 28.48], [-9.82, 3.97, 28.47], [-8.33, 0.13, 27.07], [-11.46, 0.09, 26.96], [-9.91, 2.33, 26.11], [-6.76, 2.33, 26.11], [-8.34, 4.06, 26.01], [-11.47, 1.13, 24.85], [-6.72, 5.22, 24.86], [-9.93, 5.24, 24.83], [-11.47, 3.18, 23.88], [-8.34, 3.17, 23.89], [-9.91, 1.13, 22.92], [-6.78, 1.12, 22.93], [-11.44, 5.23, 22.9], [-8.34, 2.31, 21.69], [-6.82, 4.07, 21.63], [-9.86, 4.07, 21.63], [-8.34, 0.32, 20.56], [-11.39, 0.33, 20.79], [-9.82, 2.34, 19.45], [-6.86, 2.33, 19.46], [-8.34, 4.14, 19.75], [-11.5, 1.03, 18.62], [-6.51, 5.06, 18.4], [-10.18, 5.05, 18.39], [-11.98, 2.84, 17.18], [-8.33, 3.48, 17.41]], "relaxed_positions_A": [[-8.36, 2.95, 6.63], [-6.27, 5.9, 6.84], [-8.36, 5.91, 9.64], [-6.27, 2.96, 9.53], [-8.35, 2.91, 12.31], [-6.54, 5.86, 12.95], [-8.35, 0.55, 16.22], [-6.58, 3.38, 15.24], [-4.18, 2.95, 6.63], [-2.09, 5.9, 6.84], [-4.18, 5.91, 9.64], [-2.09, 2.96, 9.53], [-4.29, 2.92, 12.5], [-2.09, -0.05, 12.87], [-4.26, 5.85, 15.75], [-2.1, 2.9, 15.1], [-12.54, 2.95, 6.63], [-10.45, 5.9, 6.84], [-12.54, 5.91, 9.64], [-10.45, 2.96, 9.53], [-12.42, 2.92, 12.51], [-10.17, 5.86, 12.95], [-12.44, 5.86, 15.76], [-10.11, 3.39, 15.24], [-3.63, 1.14, 29.27], [-0.49, 1.14, 29.27], [-5.2, 5.43, 29.17], [-2.06, 2.24, 28.0], [-0.57, 3.95, 28.55], [-3.55, 3.95, 28.53], [-2.06, 0.12, 27.14], [-5.19, 0.07, 27.03], [-3.64, 2.31, 26.18], [-0.49, 2.32, 26.17], [-2.07, 4.04, 26.08], [-5.2, 1.12, 24.92], [-0.45, 5.2, 24.93], [-3.67, 5.22, 24.9], [-5.2, 3.16, 23.95], [-2.07, 3.16, 23.95], [-3.72, 1.13, 22.98], [-0.43, 1.12, 22.99], [-5.25, 5.23, 22.96], [-2.07, 2.27, 21.83], [-0.5, 4.05, 21.79], [-3.64, 4.05, 21.79], [-2.07, 0.22, 20.92], [-5.3, 0.34, 20.84], [-3.53, 2.29, 19.69], [-0.61, 2.28, 19.69], [-2.07, 4.08, 20.01], [-5.17, 1.06, 18.66], [-0.46, 5.25, 18.79], [-3.68, 5.25, 18.78], [-4.67, 2.81, 17.19], [-2.07, 3.65, 17.58], [-9.9, 1.14, 29.27], [-6.76, 1.14, 29.27], [-11.46, 5.43, 29.17], [-8.33, 2.24, 28.0], [-6.84, 3.95, 28.55], [-9.82, 3.95, 28.53], [-8.33, 0.12, 27.14], [-11.46, 0.07, 27.03], [-9.91, 2.31, 26.18], [-6.76, 2.32, 26.17], [-8.34, 4.04, 26.08], [-11.47, 1.12, 24.92], [-6.72, 5.2, 24.93], [-9.93, 5.22, 24.9], [-11.47, 3.16, 23.95], [-8.34, 3.16, 23.95], [-9.88, 1.11, 22.99], [-6.8, 1.1, 23.0], [-11.43, 5.23, 22.96], [-8.34, 2.31, 21.73], [-6.83, 4.09, 21.69], [-9.85, 4.09, 21.69], [-8.34, 0.34, 20.59], [-11.39, 0.35, 20.84], [-9.84, 2.36, 19.52], [-6.84, 2.36, 19.53], [-8.34, 4.15, 19.78], [-11.51, 1.06, 18.66], [-6.52, 5.11, 18.44], [-10.16, 5.11, 18.44], [-12.0, 2.81, 17.2], [-8.34, 3.47, 17.46]], "largest_force_eV_per_A": 0.018}, "notes_on_the_results": {"warnings": ["In the joined cell, through much of the slab of SrMg, some distances between neighbours have changed by about 0.4 Å beyond any strain, so it may no longer have the structure that is named.", "Alone, the slab of CoGa₃ has rearranged, moving an atom of Ga by 1.8 Å. Its bare levels are that slab's, and the work is measured against it."]}, "run_times": ["structure search with the learned potential PET-MAD and D3 (88 atoms): 252 s on 16 vCPUs (AMD EPYC).", "r²SCAN+rVV10 relaxation of a slab in our DFT code, 6 runs (64 to 88 atoms): 92 to 428 s each on 16 vCPUs (AMD EPYC).", "r²SCAN+rVV10 single point of a slab in our DFT code, 6 runs (64 to 88 atoms): 101 to 450 s each on 16 vCPUs (AMD EPYC, Intel Xeon).", "r²SCAN+rVV10 relaxation of a slab in our DFT code (24 atoms): 60 s on 16 vCPUs (AMD EPYC).", "r²SCAN+rVV10 single point of a slab in our DFT code (24 atoms): 43 s on 16 vCPUs (AMD EPYC)."]}